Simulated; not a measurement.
{"formula": "Ti3Co2Ni", "space_group": "P-3m1", "property": "magnetic ground state among collinear orders", "method": {"name": "r²SCAN", "program": "our DFT code", "known_error": "On metals of V to Ni other than oxides and halides in our tests, it told rightly whether a magnet has a net moment or is an antiferromagnet in 82 of 96, made strong magnets' net moments 14% too large on average, and gave moments to 13 of 22 that have no magnetic order. Its competing phases and elements may have used any of our builds. Put on one zero, their energies agreed within 0.13 meV per atom in nine of ten, but about one magnetic run in fifty ended in another state."}, "notes": ["The moments are spins alone, and a site's is that within a sphere whose radius is about 0.4 of its atom's shortest bond.", "A label such as Ti1 counts that element's sites, in the structure's order.", "The polarisation is averaged over about 0.1 eV.", "Moments that are too large can reverse the polarisation's sign, as they do in iron.", "r²SCAN puts the magnetic metals Cr, Fe and Co too low in energy beside many of their compounds, so one that has been made can seem unstable, most of all where that element is among its competing phases.", "In our tests r²SCAN made most magnetic metals' net moments too large, a few by over half. A weak moment can be several times too large, and even a large one may not be real."], "caution": "Some of these results are doubtful; see the notes after them.", "values": {"magnetic_order": "ferrimagnetic", "kind_of_order_is_decided_in_this_method": true, "net_moment_μB_per_formula_unit": 0.4, "magnetisation_T": 0.059, "site_moments_μB": {"Ti1": -0.43, "Ti2": -0.33, "Ti3": -0.45, "Co1": 1.44, "Co2": 1.45, "Co3": 1.43, "Ni": -0.58}, "spin_polarisation_at_fermi_level_percent": 21, "list_of_orders": [{"order": "the ground state's order (spins opposed in all of the Co3–Ni pairs at 2.98 Å, none of the Co1–Co3 pairs at 3.00 Å, all of the Co2–Ni pairs at 3.00 Å and none of the Co2–Co3 pairs at 4.22 Å)", "energy_meV_per_magnetic_atom": 0}, {"order": "spins opposed in half of the Co3–Ni pairs at 2.98 Å, none of the Co1–Co3 pairs at 3.00 Å, half of the Co2–Ni pairs at 3.00 Å and none of the Co2–Co3 pairs at 4.22 Å", "energy_meV_per_magnetic_atom": 13.6}, {"order": "spins opposed in half of the Co3–Ni pairs at 2.98 Å, none of the Co1–Co3 pairs at 3.00 Å, half of the Co2–Ni pairs at 3.00 Å and all of the Co2–Co3 pairs at 4.22 Å", "energy_meV_per_magnetic_atom": 17.3}]}, "structure": {"cell": {"a": 4.235, "c": 10.36}, "sites": [["Ti", "2c", 0, 0, 0.2494], ["Ti", "2d", "1/3", "2/3", 0.0833], ["Ti", "2d", "1/3", "2/3", 0.583], ["Co", "1a", 0, 0, 0], ["Co", "1b", 0, 0, 0.5], ["Co", "2d", "1/3", "2/3", 0.8323], ["Ni", "2d", "1/3", "2/3", 0.3319]], "relaxed_in": "r²SCAN", "starting_structure": "a calculated one from the Alexandria database"}, "ground_state": {"method": "r²SCAN", "program": "our DFT code", "energy_above_hull_meV_per_atom": 34}, "repeats": [{"of": "relaxation and ground state", "report": ["VASP relaxed Ti₃Co₂Ni again in r²SCAN, from our DFT code's structure but with its own starting spins, with VASP's own PAW files and energies of the elements. Our DFT code's values are in brackets.", "It has space group P-3m1, with a = 4.233 Å (4.235 Å), c = 10.369 Å (10.360 Å), and no atom shifted by more than 0.003 Å within the cell.", "Formation energy: −0.375 eV per atom (−0.372).", "Volume: 13.41 Å³ per atom (13.41).", "Gap: 0.00 eV (0.00).", "Net moment: 0.40 μB per formula unit (0.40).", "Largest site moment: 1.46 μB (1.45).", "Magnetism: ferrimagnetic, with a net moment of 0.40 μB per formula unit (μ₀M = 0.058 T). Spins are opposed in all of the Co3–Ni pairs at 2.98 Å and in none of the Co1–Co3 pairs at 3.00 Å. The moments within atomic spheres, whose radii are about 0.4 of each atom's shortest bond and so grow with it, are Ti1 −0.42, Ti2 −0.33, Ti3 −0.45, Co1 1.45, Co2 1.46, Co3 1.44, Ni −0.59 μB.", "This is the lowest state found from 27 collinear starts (three more did not converge). On the structure relaxed from parallel spins, rougher runs with fewer k-points give the states these energies in meV per Co or Ni atom, by the share of pairs that are opposed: this order (all of Co3–Ni at 2.98 Å, none of Co1–Co3 at 3.00 Å, all of Co2–Ni at 3.00 Å, none of Co2–Co3 at 4.22 Å and none of Co1–Co2 at 5.18 Å), 0; half of Co3–Ni at 2.98 Å, none of Co1–Co3 at 3.00 Å, half of Co2–Ni at 3.00 Å, none of Co2–Co3 at 4.22 Å and none of Co1–Co2 at 5.18 Å, +13.0; half of Co3–Ni at 2.98 Å, none of Co1–Co3 at 3.00 Å, half of Co2–Ni at 3.00 Å, all of Co2–Co3 at 4.22 Å and all of Co1–Co2 at 5.18 Å, +17.4. Some spins of a parallel start turned over by themselves, so there is no relaxed parallel state to compare with. The list leaves out further states, from +19.8 up."], "run_times": {"this_calculation": ["VASP, r²SCAN single point, 2 runs (12 atoms, light settings): 5.7 min (36 k-points, spin-polarised) and 29 min (243 k-points) on 4 vCPUs (AMD EPYC).", "VASP, r²SCAN single point, 28 runs (spin-polarised): from 35 min (12 atoms, 243 k-points, light settings) to 6.0 h (24 atoms, 144 k-points, light settings) on 16 vCPUs, summing to 47 h.", "VASP, r²SCAN single point (24 atoms, 144 k-points, spin-polarised): 7.2 h on 32 vCPUs (AMD EPYC).", "The learned potential PET-OMat, finite-difference Hessian to precondition DFT's relaxation, 2 runs: 10 s (24 atoms) and 11 s (12 atoms) on 4 vCPUs.", "VASP, r²SCAN relaxation (12 atoms, 144 k-points, spin-polarised, 4 steps): 90 min on 16 vCPUs (AMD EPYC).", "VASP, r²SCAN single point, unfinished, 3 runs (24 atoms, 144 k-points, spin-polarised, light settings): 6.0 h each on 16 vCPUs, summing to 18 h.", "VASP, r²SCAN relaxation, unfinished (24 atoms, 60 k-points, spin-polarised): 10 h on 32 vCPUs (AMD EPYC).", "VASP, r²SCAN single point with band energies (12 atoms, 400 k-points, bands at 102 k-points, spin-polarised): 2.1 h on 16 vCPUs (AMD EPYC).", "Together these used 1646 vCPU-hours."]}}], "notes_on_the_results": {"notes": ["By their coarse meshes of k-points, the list's energies can be several meV off.", "Spins are opposed in all of the Co3–Ni pairs at 2.98 Å and in none of the Co1–Co3 pairs at 3.00 Å.", "This is the lowest state found from 29 collinear starts. The list's distances and energies, per Co or Ni atom, are from rougher runs with fewer k-points, on the structure relaxed from parallel spins. Some spins of a parallel start turned over by themselves, so there is no relaxed parallel state to compare with. The list leaves out further states, from +19.5 up."]}}